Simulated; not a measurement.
{"formula": "CsAg(BF4)2", "space_group": "R-3", "property": "electric field gradients and quadrupole couplings", "method": {"name": "r²SCAN", "program": "dft", "known_error": "In our tests on 74 crystals, 83 quadrupole couplings of various elements lay typically 10% from the measured ones, and within 25% four times in five, though small ones can be far off."}, "notes": ["The gradients are for atoms at rest. Vzz is the tensor's principal value of largest size. A coupling is the size of eQVzz/h, for the isotope's tabulated quadrupole moment Q (Stone, IAEA, INDC(NDS)-0833, 2021). A site's number counts its element's sites in the structure's order.", "The remaining notes are on the crystal's structure and ground state.", "r²SCAN puts Cu's and Ag's filled d levels too high, so such a compound's gap is typically 1 to 2 eV too narrow, and can close."], "values": {"sites": {"Cs": {"Vzz_1e21_V_per_m2": 1.48, "asymmetry": 0.0, "isotope": "133Cs", "quadrupole_coupling_size_MHz": 0.123, "highest_NQR_line_MHz": 0.026}, "Ag": {"Vzz_1e21_V_per_m2": 0.65, "asymmetry": 0.0}, "B": {"Vzz_1e21_V_per_m2": 0.073, "asymmetry": 0.0, "Vzz_axis": "along c (towards a neighbouring F)", "isotope": "11B", "quadrupole_coupling_size_MHz": 0.072, "highest_NQR_line_MHz": 0.036}, "F1": {"Vzz_1e21_V_per_m2": 14.0, "asymmetry": 0.0}, "F2": {"Vzz_1e21_V_per_m2": 14.4, "asymmetry": 0.15}}}, "structure": {"cell": {"a": 5.204, "c": 24.259}, "sites": [["Cs", "3a", 0, 0, 0], ["Ag", "3b", 0, 0, 0.5], ["B", "6c", 0, 0, 0.2436], ["F", "6c", 0, 0, 0.3017], ["F", "18f", 0.0228, 0.2656, 0.7749]], "relaxed_in": "r²SCAN", "starting_structure": "a calculated one from the Alexandria database"}, "ground_state": {"method": "r²SCAN", "program": "dft", "energy_above_hull_meV_per_atom": 16, "magnetic_order": "none"}, "notes_on_the_results": {"notes": ["By Löwdin's projections, B's p orbital along the axis of Vzz holds 0.51 electrons, and the two across it 0.52 each on average. These counts move charge from anions to cations, so they compare only between sites with like neighbours, and to about 0.03 electron. In our tests an imbalance of under 0.2 electron followed the gradient poorly."]}, "run_times": {"this_property": ["r²SCAN single point with electric field gradients (12 atoms, 196 k-points): 12 s on 4 vCPUs (Intel Xeon).", "r²SCAN single point (12 atoms, 196 k-points): 12 s on 4 vCPUs (Intel Xeon).", "Together these used 96 vCPU-seconds."]}}